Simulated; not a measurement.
{"formula": "La2SnO5", "space_group": "Pnma", "property": "effective masses", "method": {"name": "r²SCAN without spin–orbit coupling or phonons, as the bare bands' conductivity masses, averaged over each edge's carriers at 300 K", "program": "The DFT code and BoltzTraP2 26.3.1", "known_error": "We have no test on bands as narrow as its holes', whose masses depend strongly on the functional, and whose real carriers often hop as small polarons, while in our tests the electrons' masses of 12 semiconductors were 8% off HSE06's."}, "notes": ["A carrier's mass is the harmonic mean over directions.", "The distance to the next band is the least at one k-point, among the states within 0.1 eV of the edge.", "Coordinates of k are in the reciprocal axes of the conventional cell.", "The remaining notes are on the crystal's structure and ground state.", "The gap in r²SCAN is typically 20 to 30% too narrow, by our tests."], "structure": {"cell": {"a": 7.729, "b": 3.896, "c": 16.436}, "sites": [["La", "4c", 0.1204, 0.25, 0.0824], ["La", "4c", 0.1321, 0.25, 0.7445], ["Sn", "4c", 0.1185, 0.25, 0.4286], ["O", "4c", 0.2828, 0.25, 0.3295], ["O", "4c", 0.3448, 0.25, 0.4959], ["O", "4c", 0.3914, 0.25, 0.6719], ["O", "4c", 0.4137, 0.25, 0.9662], ["O", "4c", 0.4122, 0.25, 0.15]], "relaxed_in": "r²SCAN", "starting_structure": "a calculated one from the Alexandria database"}, "values": {"electron_mass_mₑ": 0.5, "electron_masses_by_direction_mₑ": {"along b": 0.39, "along c": 0.53, "along a": 0.62}, "electron_density_of_states_mass_mₑ": 0.49, "effective_density_of_conduction_states_at_300_K_per_cm3": 8.6e+18, "conduction_bottom_at": "Γ", "distance_to_the_next_conduction_band_eV": 0.32, "hole_mass_mₑ": 5.6, "hole_masses_by_direction_mₑ": {"along c": 3.1, "along a": 6.8, "along b": 14}, "hole_density_of_states_mass_mₑ": 11, "effective_density_of_valence_states_at_300_K_per_cm3": 9.5e+20, "valence_top_at": "near k = (0.46, 0.08, 0)", "distance_to_the_next_valence_band_eV": 0.0}, "ground_state": {"method": "r²SCAN", "program": "dft", "energy_above_hull_meV_per_atom": 54, "magnetic_order": "none"}, "run_times": {"this_property": ["r²SCAN single point with band energies, 6 runs (32 atoms, 20 k-points): from 17 s (bands at 30 k-points) to 1.9 min (bands at 320 k-points) on 16 vCPUs (AMD EPYC), summing to 6.7 min.", "r²SCAN single point with band energies (32 atoms, 20 k-points, bands at 1 k-point): 23 s on 4 vCPUs (AMD EPYC).", "BoltzTraP2, band interpolation and Boltzmann transport (32 atoms, 15 bands, 603 irreducible k-points): 15 s on 4 vCPUs (AMD EPYC).", "Together these used 1.8 vCPU-hours."]}}